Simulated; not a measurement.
{"material": "amorphous Zn₆₀Mg₂₁Ga₁₁In₈ oxide", "family": "amorphous oxide semiconductors", "design": {"base": "Zn", "second": "In", "second_percent": 8, "third": "Ga", "third_percent": 11, "fourth": "Mg", "fourth_percent": 21}, "nominal_atomic_percent": {"Ga": 5.25, "In": 3.82, "Mg": 10.02, "O": 52.27, "Zn": 28.64}, "method": "The learned potential PET-MAD-S 1.6 cooled 6 melts of about 100 atoms (starting temperature 2500 to 2900 K) at 54 to 63 K/ps, with its pressure corrected to DFT's, to 45% of their starting temperature, and then to 300 K in a few ps. r²SCAN+rVV10 then relaxed each glass's atoms and volume at 0 K. Springs kept the hot anions from pairing. So fast a quench leaves more disorder than a real glass has, and the composition may really crystallise or unmix. VASP then calculated the cells in r²SCAN+rVV10 at one k-point, without spin. A cell counts as relaxed if no force is over 0.15 eV/Å. A learned potential proposes how the ions follow a strain or a field, and directions in which it slides are pinned. That can leave one cell's modulus a fifth too high. The moduli are Voigt's averages, an upper bound. Neighbours are counted within 1.32 times the cation's usual distance to its three nearest anions, and their means are over the cations. The mean bond length averages each kind of bond's median. The formation energy is from the elements' crystals and molecules, whose runs had their own cutoff and k-meshes, with no correction. The electrons' responses are plain r²SCAN's. ε∞ is from our DFT code, by perturbation theory on a 3×3×3 mesh, with the cells as VASP had relaxed them. The ions' part of κ is VASP's, with Born charges from a finite field at one k-point. The spectrum is VASP's, of independent electrons on a 3×3×3 mesh, with the empty bands raised by HSE06's shift. Tauc's line is fitted where α is 30,000 to 200,000 per cm, and no gap is given where it ends well below the cells' lowest transitions. The index is at 633 nm, from our DFT code's ε∞, with that spectrum's dispersion.", "check_against_measurements": {"summary": "Against measurements on dense films and bulk glasses of oxides and oxynitrides, this method's mean error, and its root-mean-square error in a change, were: density 1% low and 5% (45 cases); Young's modulus 18% low and 21% (29 cases); index 1% high and 3% (34 cases); dielectric constant κ 3% low and 37% (76 cases); Tauc gap 13% low and 23% (31 cases, and 1 with no value). Over amorphous materials of all sorts, they were 1% high and 2% for 50 bond lengths, and 1% high and 13% for 53 coordination numbers. No formation energy or thermal conductivity was compared. Those cases had ε∞ from VASP's finite field at one k-point, so the index and κ with our DFT code's ε∞ haven't been compared with measurements.", "properties": {"density": {"bar": "met", "least_change_taken_as_resolved": "12%"}, "Young's modulus": {"bar": "missed, with an error in a change of 21% (23% among films), against a bar of 11% and 64% for predicting no change", "least_change_taken_as_resolved": "26%"}, "refractive index": {"bar": "missed, with an error in a change of 4.1% among films, against a bar of 3.5% and 19% for predicting no change", "least_change_taken_as_resolved": "7%"}, "dielectric constant κ": {"bar": "missed, with an error in a change of 37% (45% among films), against a bar of 15% and 90% for predicting no change", "least_change_taken_as_resolved": "57%"}, "mean bond length": {"bar": "missed, with an error in a change of 2.7% among films, against a bar of 2% and 22% for predicting no change", "least_change_taken_as_resolved": "4%"}, "mean coordination number": {"bar": "missed, with an error in a change of 13% (15% among films), against a bar of 10% and 69% for predicting no change", "least_change_taken_as_resolved": "17%"}}}, "density_g_per_cm3": {"mean": 5.084, "standard_error": 0.042, "cells": 6}, "youngs_modulus_gpa": {"mean": 102.331, "standard_error": 2.52, "cells": 6}, "refractive_index": {"mean": 2.003, "standard_error": 0.007, "cells": 4}, "static_dielectric_constant": {"mean": 11.098, "standard_error": 0.599, "cells": 4}, "mean_coordination": {"mean": 4.329, "standard_error": 0.036, "cells": 6}, "mean_bond_length_angstrom": {"mean": 1.99, "standard_error": 0.005, "cells": 6}, "formation_energy_ev_per_atom": {"mean": -1.884, "standard_error": 0.005, "cells": 6}, "reuss_lower_bound_on_youngs_modulus_gpa": 98.0, "neighbours": {"Ga": {"O": {"number": 4.097, "median_distance_angstrom": 1.86}}, "In": {"O": {"number": 5.391, "median_distance_angstrom": 2.143}}, "Mg": {"O": {"number": 4.633, "median_distance_angstrom": 2.005}}, "O": {"Ga": {"number": 0.406, "median_distance_angstrom": 1.86}, "In": {"number": 0.396, "median_distance_angstrom": 2.143}, "Mg": {"number": 0.888, "median_distance_angstrom": 2.005}, "Zn": {"number": 2.265, "median_distance_angstrom": 1.98}}, "Zn": {"O": {"number": 4.122, "median_distance_angstrom": 1.98}}}, "notes_on_the_results": {"remarks": ["HSE06's highest filled and lowest empty levels at Γ, which may be a defect's, lie 2.66, 2.59, 2.58, 2.71 eV apart in the cells. It puts the six levels on each side of the gap 1.25 eV further apart, on average, than r²SCAN does.", "No Tauc gap is given, since the fitted line ends below the cells' lowest transitions.", "The cells' own indices are 2.020, 2.003, 2.007, 1.984, and those cells' mean density is 5.047 g/cm³."]}, "run_times": ["r²SCAN response to a field in our DFT code, 4 runs (96 to 103 atoms): 24 to 29 s each on one H100."]}